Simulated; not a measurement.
{"material": "amorphous CaHfO₃ on GaN", "family": "amorphous insulators on GaN and silicon carbide", "design": {"channel": "GaN", "host": "Hf", "guest": "Ca", "share": 0.5, "nitrogen": 0}, "what": "band alignment of amorphous CaHfO₃ on GaN(0001)", "method": "The line-up is the mean of 10 stacks in r²SCAN, and the insulator's edges are the median of 6 vibrating cells in dielectric-dependent PBE0. All were quenched with the learned potential PET-MAD. The channel's edges are HSE06's, with spin–orbit coupling. The code is our DFT code, but for the channel's lattice and spin–orbit shift and the permittivity, which are VASP's. The interfaces are abrupt, with no interlayer. A stack has a gap if r²SCAN gives it over 0.3 eV at its one k-point. The others are averaged in, and the barriers are unsound if they are the majority. The optical permittivity is from r²SCAN in VASP.", "check_against_measurements": {"summary": "Barriers for holes were compared with 18 photoemission values from three groups, mostly of simple oxides on GaN. A change of insulator within one group's values was 0.63 eV off, against 1.03 eV for predicting no change, but among the metal oxides alone it was hardly better than predicting no change. Barriers for electrons failed the same check (1.6 eV off, no better than no change), and oxynitrides, the interface's own dipole and the other properties are unchecked.", "properties": {"barrier for holes": {"bar": "missed, with an error in a change of 0.63 eV, where 0.5 was allowed and predicting no change gives 1.03", "least_change_taken_as_resolved": "0.65 eV"}}, "failed": {"barrier for electrons": "an error in a change of 1.63 eV, against a bar of 0.50 and 1.60 for predicting no change"}}, "known_limit": "Against 12 measured cases on GaN and SiC, ten of this method's conduction edges were within about 0.8 eV, as often high as low. MgO's was about 3 eV too low, and that of an oxide of Al and Ti 1.5 eV too high. So a change in the barrier for electrons between insulators was no better than predicting none.", "caveats": ["By our own rule, a cell is partly crystallised if its cations' strongest Bragg peak is over half a perfect crystal's. Glassy ones have 0.15 to 0.4 of it, and some lie between.", "The hybrid's gaps of these glasses can miss those of real films by about 2 eV either way. Silica's is 9.9 eV against a measured 8.9 (Afanas'ev and Stesmans, 2000), and MgO's barriers on GaN are 2.3 eV for holes and 0.1 for electrons, against a measured 1.2 and 2.8 (Supardan and colleagues, 2019)."], "against_photoemission": "This very pair wasn't compared. In the check's HfO₂ on GaN, the barrier for holes is 0.31 eV above the median of 2 series of measurements (whose values span 1.3 eV). This design may miss by another amount.", "percent_of_stacks_with_a_gap": 100.0, "channel_gap_ev": 3.154, "values": {"electron_barrier_ev": 1.641, "hole_barrier_ev": 1.15, "insulator_gap_ev": 5.945, "density_g_cm3": 5.965, "optical_permittivity": 3.475}, "standard_errors_of_sampling": {"electron_barrier_ev": 0.144, "hole_barrier_ev": 0.123, "insulator_gap_ev": 0.109, "density_g_cm3": 0.09, "optical_permittivity": 0.061}, "partly_crystallised_but_counted_with_the_rest": {"stacks": "0 of 10", "cells_of_the_glass": "0 of 6"}, "definitions": "The barrier for holes is the channel's valence edge less the insulator's, and that for electrons is the insulator's conduction edge less the channel's. By our own rule, the glass's valence edge passes over one filled level for every 20 anions, which in oxides usually puts it 0.2 to 0.7 eV under the highest, and with nitrogen can put it further. Its conduction edge passes over up to as many empty levels that are spread over fewer than ten atoms.", "run_times": ["r²SCAN and HSE06 on the channel's crystal in our DFT code (4 atoms): 11 s on 16 vCPUs (Intel Xeon).", "melt, quench and vibrations of the glass with PET-MAD, 6 runs (105 atoms): 2,150 to 2,675 s each on 4 vCPUs (AMD EPYC).", "r²SCAN relaxation of the glass in our DFT code, 6 runs (105 atoms): 153 to 1,442 s each on 16 vCPUs (AMD EPYC, Intel Xeon).", "levels of the glass in our DFT code, once with HSE06 and twice with dielectric-dependent PBE0, 6 runs (105 atoms): 426 to 1,017 s each on 16 vCPUs (AMD EPYC, Intel Xeon).", "melt and quench of the insulator on the channel with PET-MAD, 10 runs (287 atoms): 687 to 2,300 s each on 16 vCPUs (AMD EPYC, Intel Xeon).", "r²SCAN relaxation of the stack in our DFT code, 10 runs (377 atoms): 461 to 1,444 s each on 16 vCPUs (AMD EPYC, Intel Xeon)."]}